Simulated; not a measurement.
{"series": "Permittivity and gap: rutile TiO₂ with n times 2 Y for Ti and 1 Mo for Ti, in the lowest arrangement found, stress-free", "what_changes": "the share", "about": "These values are gathered from the members' own records, and the series may have further members that aren't given here. A pair of members is compared in the methods that have both. The methods disagree on it if two put it in opposite orders, each by more than any stated margin, and it's otherwise too close to tell if one is within that margin. Signs are counted likewise. A percentage is null where the mean size is within the margin. Agreement between methods doesn't show that they're right.", "quantities": [{"quantity": "1000 over the mean static permittivity", "methods_and_checks": [{"for": ["n = 0"], "about": "DFT in VASP at 0 K, in small ordered cells, from structures that the learned potential PET-MAD proposed. Each functional has its own relaxations. A ferroelectric cell's permittivity is that of one frozen domain. So a dopant or strain that makes it more polar can lower it here, and yet raise it at room temperature, by bringing the Curie point nearer. No such permittivity has a check against measurements. Of the checks against measurements that bear on such cells, r²SCAN+rVV10 passed 1 and missed 2, as the members' records say. Undoped rutile TiO₂ is much too soft here. Its permittivity in r²SCAN+rVV10 is about 270 along a and 440 along c, against a measured 90 and 167 at room temperature, and 115 and 251 at 4 K (Samara and Peercy). So it probably turns polar too readily with strain or dopants. In PBEsol even the stress-free crystal distorts, by its vibration at (½, ½, ¼), which the real one doesn't."}, {"for": ["n = 1 in 16 formula units, Ti₁₃Y₂MoO₃₂", "n = 1 in 8 formula units, Ti₅Y₂MoO₁₆"], "about": "DFT in VASP at 0 K, in small ordered cells, from structures that the learned potential PET-MAD proposed. Each functional has its own relaxations. A ferroelectric cell's permittivity is that of one frozen domain. So a dopant or strain that makes it more polar can lower it here, and yet raise it at room temperature, by bringing the Curie point nearer. No such permittivity has a check against measurements. Of the checks against measurements that bear on such cells, r²SCAN+rVV10 passed 1 and missed 3, as the members' records say. It missed the check of changes with doping and alloying. A doped cell is one arrangement in one shape of cell, either of which can decide the sign of a change. Undoped rutile TiO₂ is much too soft here. Its permittivity in r²SCAN+rVV10 is about 270 along a and 440 along c, against a measured 90 and 167 at room temperature, and 115 and 251 at 4 K (Samara and Peercy). So it probably turns polar too readily with strain or dopants. In PBEsol even the stress-free crystal distorts, by its vibration at (½, ½, ¼), which the real one doesn't."}], "members": [{"member": "n = 0", "note": "Its own record lists a doubt.", "r²SCAN+rVV10": 3.1, "PBEsol": 2.1, "LDA": 4.1}, {"member": "n = 1 in 16 formula units, Ti₁₃Y₂MoO₃₂", "note": "As the cell repeats, its added Y and Mo atoms form endless rows of sites under 4.7 Å apart. By formal charges, its ions' shifts give a polarisation in µC/cm² of 10.3 in r²SCAN+rVV10, 10.1 in PBEsol and 8.1 in the LDA. Its own record lists a doubt.", "r²SCAN+rVV10": 6.8, "PBEsol": 6.5, "LDA": 6.6}, {"member": "n = 1 in 8 formula units, Ti₅Y₂MoO₁₆", "note": "As the cell repeats, its added Mo and Y atoms form endless rows of sites under 4.7 Å apart. By formal charges, its ions' shifts give a polarisation in µC/cm² of 16 in r²SCAN+rVV10, 15.6 in PBEsol and 14.5 in the LDA. Its own record lists a doubt.", "r²SCAN+rVV10": 26.2, "PBEsol": 23.4, "LDA": 25.9}], "agreement": {"margin": 0.4, "all methods": {"on_each_member's_sign": {"agree": 3, "disagree": 0}, "on_each_pair's_order": {"agree": 3, "disagree": 0}}, "PBEsol against r²SCAN+rVV10": {"on_each_member's_sign": {"agree": 3, "disagree": 0}, "on_each_pair's_order": {"agree": 3, "disagree": 0}, "mean_difference": -1.37, "mean_absolute_difference_as_percent_of_the_mean_size": 11.4, "mean_absolute_difference_in_changes_between_members_as_percent_of_their_mean_size": 10.8}, "LDA against r²SCAN+rVV10": {"on_each_member's_sign": {"agree": 3, "disagree": 0}, "on_each_pair's_order": {"agree": 3, "disagree": 0}, "mean_difference": 0.167, "mean_absolute_difference_as_percent_of_the_mean_size": 4.2, "mean_absolute_difference_in_changes_between_members_as_percent_of_their_mean_size": 5.6}}}, {"quantity": "the permittivity between fields of ±1 MV/cm along the most polarisable axis", "methods_and_checks": [{"for": ["n = 0"], "about": "DFT in VASP at 0 K, in small ordered cells, from structures that the learned potential PET-MAD proposed. Each functional has its own relaxations. Of the checks against measurements that bear on such cells, r²SCAN+rVV10 passed none and missed 1, as the members' records say."}, {"for": ["n = 1 in 16 formula units, Ti₁₃Y₂MoO₃₂", "n = 1 in 8 formula units, Ti₅Y₂MoO₁₆"], "about": "DFT in VASP at 0 K, in small ordered cells, from structures that the learned potential PET-MAD proposed. Each functional has its own relaxations. Of the checks against measurements that bear on such cells, r²SCAN+rVV10 passed none and missed 1, as the members' records say. A doped cell is one arrangement in one shape of cell, either of which can decide the sign of a change."}], "members": [{"member": "n = 0", "note": "Its own record lists a doubt.", "r²SCAN+rVV10": 304.0, "PBEsol": 415.0, "LDA": 272.0}, {"member": "n = 1 in 16 formula units, Ti₁₃Y₂MoO₃₂", "note": "As the cell repeats, its added Y and Mo atoms form endless rows of sites under 4.7 Å apart. The field switches it in every functional. Its own record lists a doubt.", "r²SCAN+rVV10": 276.0, "PBEsol": 334.0, "LDA": 253.0}, {"member": "n = 1 in 8 formula units, Ti₅Y₂MoO₁₆", "note": "As the cell repeats, its added Mo and Y atoms form endless rows of sites under 4.7 Å apart. Its own record lists a doubt.", "r²SCAN+rVV10": 40.3, "PBEsol": 45.3, "LDA": 38.1}], "agreement": {"margin": 8.2, "all methods": {"on_each_member's_sign": {"agree": 3, "disagree": 0}, "on_each_pair's_order": {"agree": 3, "disagree": 0}}, "PBEsol against r²SCAN+rVV10": {"on_each_member's_sign": {"agree": 3, "disagree": 0}, "on_each_pair's_order": {"agree": 3, "disagree": 0}, "mean_difference": 58.0, "mean_absolute_difference_as_percent_of_the_mean_size": 28.1, "mean_absolute_difference_in_changes_between_members_as_percent_of_their_mean_size": 40.2}, "LDA against r²SCAN+rVV10": {"on_each_member's_sign": {"agree": 3, "disagree": 0}, "on_each_pair's_order": {"agree": 3, "disagree": 0}, "mean_difference": -19.1, "mean_absolute_difference_as_percent_of_the_mean_size": 9.2, "mean_absolute_difference_in_changes_between_members_as_percent_of_their_mean_size": 11.3}}}, {"quantity": "the gap, in eV", "methods_and_checks": [{"for": ["n = 0"], "about": "DFT in VASP at 0 K, in small ordered cells, from structures that the learned potential PET-MAD proposed. Each functional has its own relaxations, but for the hybrids and any G₀W₀, which are on the r²SCAN+rVV10 structures. Of the checks against measurements that bear on such cells, HSE06 passed 1 and missed none, as the members' records say."}, {"for": ["n = 1 in 16 formula units, Ti₁₃Y₂MoO₃₂", "n = 1 in 8 formula units, Ti₅Y₂MoO₁₆"], "about": "DFT in VASP at 0 K, in small ordered cells, from structures that the learned potential PET-MAD proposed. Each functional has its own relaxations, but for the hybrids and any G₀W₀, which are on the r²SCAN+rVV10 structures. Of the checks against measurements that bear on such cells, HSE06 passed 1 and missed none, as the members' records say. A doped cell is one arrangement in one shape of cell, either of which can decide the sign of a change."}], "members": [{"member": "n = 0", "note": "Its own record lists a doubt.", "r²SCAN+rVV10": 2.21, "PBEsol": 1.87, "LDA": 1.84, "HSE06": 3.4, "dielectric-dependent hybrid": 3.0, "G₀W₀": 3.56}, {"member": "n = 1 in 16 formula units, Ti₁₃Y₂MoO₃₂", "note": "As the cell repeats, its added Y and Mo atoms form endless rows of sites under 4.7 Å apart. Its own record lists a doubt.", "r²SCAN+rVV10": 2.09, "PBEsol": 1.81, "LDA": 1.72, "HSE06": 3.08, "dielectric-dependent hybrid": 2.96}, {"member": "n = 1 in 8 formula units, Ti₅Y₂MoO₁₆", "note": "As the cell repeats, its added Mo and Y atoms form endless rows of sites under 4.7 Å apart. Its own record lists a doubt.", "r²SCAN+rVV10": 2.77, "PBEsol": 2.4, "LDA": 2.35, "HSE06": 3.9, "dielectric-dependent hybrid": 4.02}], "agreement": {"margin": 0.02, "all methods": {"on_each_member's_sign": {"agree": 3, "disagree": 0}, "on_each_pair's_order": {"agree": 3, "disagree": 0}}, "PBEsol against r²SCAN+rVV10": {"on_each_member's_sign": {"agree": 3, "disagree": 0}, "on_each_pair's_order": {"agree": 3, "disagree": 0}, "mean_difference": -0.33, "mean_absolute_difference_as_percent_of_the_mean_size": 14.0, "mean_absolute_difference_in_changes_between_members_as_percent_of_their_mean_size": 13.2}, "LDA against r²SCAN+rVV10": {"on_each_member's_sign": {"agree": 3, "disagree": 0}, "on_each_pair's_order": {"agree": 3, "disagree": 0}, "mean_difference": -0.387, "mean_absolute_difference_as_percent_of_the_mean_size": 16.4, "mean_absolute_difference_in_changes_between_members_as_percent_of_their_mean_size": 7.4}, "HSE06 against r²SCAN+rVV10": {"on_each_member's_sign": {"agree": 3, "disagree": 0}, "on_each_pair's_order": {"agree": 3, "disagree": 0}, "mean_difference": 1.1, "mean_absolute_difference_as_percent_of_the_mean_size": 46.8, "mean_absolute_difference_in_changes_between_members_as_percent_of_their_mean_size": 29.4}, "dielectric-dependent hybrid against r²SCAN+rVV10": {"on_each_member's_sign": {"agree": 3, "disagree": 0}, "on_each_pair's_order": {"agree": 3, "disagree": 0}, "mean_difference": 0.97, "mean_absolute_difference_as_percent_of_the_mean_size": 41.2, "mean_absolute_difference_in_changes_between_members_as_percent_of_their_mean_size": 67.6}}}]}